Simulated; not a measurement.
{"formula": "BeSe", "space_group": "P6_3mc", "property": "refractive index and optical absorption", "method": {"name": "r²SCAN by independent particles, moved to HSE06's gap, without excitons, local fields, phonons or spin–orbit coupling", "program": "dft", "known_error": "In our tests on 54 crystals with direct gaps over 1.2 eV, it missed the refractive index measured below the gap by 3% on average, while Abbe numbers were about a quarter too high, and absorption near the edge was often only half the measured."}, "notes": ["The remaining notes are on the crystal's structure and ground state.", "The gap in r²SCAN is typically 20 to 30% too narrow, by our tests."], "caution": "Some of these results are doubtful; see the notes after them.", "values": {"refractive_index_at_long_wavelengths": 2.35, "electronic_permittivity": 5.53, "refractive_index_at_589_nm": 2.43, "refractive_index_at_589_nm_by_polarisation": {"across c": 2.42, "along c": 2.45}, "birefringence_at_long_wavelengths": 0.024, "birefringence_at_589_nm": 0.028, "abbe_number": 25, "onset_of_direct_absorption_at_1_per_μm_eV": 5.37, "onset_above_band_gap_eV": 1.25, "onset_of_direct_absorption_at_10_per_μm_eV": 5.61, "direct_absorption_at_589_nm_per_μm": 0, "efficiency_of_an_ideal_solar_cell_0.5_μm_thick_by_direct_absorption_percent": 0.0}, "measured": ["Measured on BeSe (F-43m): electronic permittivity 6.1."], "structure": {"cell": {"a": 3.64, "c": 6.004}, "sites": [["Be", "2b", "1/3", "2/3", 0], ["Se", "2b", "1/3", "2/3", 0.3738]], "relaxed_in": "r²SCAN", "starting_structure": "a calculated one from the Alexandria database"}, "ground_state": {"method": "r²SCAN", "program": "dft", "energy_above_hull_meV_per_atom": 7, "magnetic_order": "none"}, "notes_on_the_results": {"notes": ["Every transition is moved up by 0.38 eV, which makes the least direct gap 4.98 eV, as in HSE06. The band gap in HSE06 is 4.12 eV, and without phonons nothing is absorbed between the two.", "The transition across r²SCAN's least direct gap, at Γ, is forbidden or nearly so: its Kane energy 2|p|²/m is under 0.01 eV. The first transition at that point whose mean Kane energy is 1 eV or more lies 0.34 eV higher.", "Direct absorption that is under 1 per μm, but can still matter in a thick piece, begins at the least direct gap of 4.98 eV.", "Some polarisation reaches 1 per μm at 5.35 eV, and at 5.47 eV all of them do, a spread of 0.12 eV. By axis, it is first reached at 5.35 eV across c and 5.47 eV along c.", "Up to 12 eV, the mean ε₂, smoothed, has a peak of 22 at 6.9 eV.", "Spin–orbit coupling, which is left out, narrows the least direct gap by 0.16 eV, and may move the onsets by as much.", "The onsets share the error of HSE06's gap. In our tests on crystals other than halides to which it gave 4 to 6 eV, HSE06 missed 14 measured band gaps by 0.4 eV on average, nearly always too narrow, and 28 edges of absorption by as much, either way.", "The remaining notes are on the crystal's structure and ground state.", "The crystal lies 7 meV per atom above another structure of this formula, one from the Materials Project in space group F-43m."]}, "run_times": {"this_property": ["HSE06 single point with band energies (4 atoms, 75 k-points, bands at 5 k-points): 7 s on 16 vCPUs (AMD EPYC).", "r²SCAN single point with independent-particle optics, 2 runs (4 atoms, 320 k-points): 4 s (1 k-point for the optics, 10 empty bands) and 26 s (15 empty bands) on 4 vCPUs (AMD EPYC).", "Together these used 3.9 vCPU-minutes."]}}